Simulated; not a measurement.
{"formula": "Ca2YbRuO6", "space_group": "P2_1/c", "property": "lattice thermal conductivity", "of": {"temperature_K": 300}, "method": {"name": "the phonons' Boltzmann equation with three-phonon, four-phonon and isotope scattering but none by spins, and wave-like tunnelling between branches, on forces from r²SCAN", "program": "The DFT code, phono3py 4.13 and FourPhonon 1.3, with our own scripts for the force constants", "known_error": "In our test of r²SCAN near 300 K on 44 crystals that are bonded in three dimensions, it lay typically 13% above single crystals' measured values and 50% above polycrystals', and one in ten was off by a factor of 2. None of those was a metal or a magnet, or held hydrogen."}, "notes": ["The crystal is taken as perfectly ordered, and any mixing of its elements on one kind of site, as in a solid solution, would usually lower the conductivity, and greatly if their masses differ widely.", "The conductivity is a mean over directions, for the perfect lattice as it is at 0 K, whether or not that survives to this temperature.", "The force constants were fitted to the forces in 70 randomly displaced supercells, with Born charges found by perturbation theory with PBEsol+U, on the crystal as relaxed in that, with a U of 3.5 eV on Ru and 5.4 eV on Yb.", "The forces are those of the antiferromagnetic state that was calculated, at 0 K. Heat that the spins carry is left out, and so is their scattering of phonons. That scattering would lower the lattice's part, above all where the spins are disordered. In our test at 300 K, MnF₂, MnO and MnTe, and NiO and Fe₂O₃ with a U, came out at 0.7 to 1.4 times their measured conductivities, but Cr₂O₃ at 3.4 times.", "The strongest bonds set the cubic forces' share, which says little of a loosely held atom.", "The carriers' medians are weighted by the heat that each mode carries, and that of the free path needn't be the product of the other two. These medians follow whichever modes still carry the heat, so more scattering can raise them.", "Branches are counted from the lowest at each wavevector.", "The phonons' mesh has 315 wavevectors, and a listed mode's share of the heat is that of all its equivalent wavevectors together. The modes nearest Γ also stand for the longer waves that the mesh misses, so their shares, and those of the lowest frequencies, depend on the mesh.", "Tunnelling between branches is in the conductivity, and is left out of the shares of the heat and of the medians.", "The heat capacity and the diffusivity too are the vibrations' alone.", "Wavevectors q are in the reciprocal axes of the conventional cell.", "The values leave out spin–orbit coupling.", "The remaining notes are on the crystal's structure and ground state.", "r²SCAN binds trivalent Yb too weakly, by about 0.6 eV for each Yb atom beyond its usual error, and divalent YbCl₂ by 0.4, in our tests against measurement. It also puts Yb's filled 4f levels too high, which narrows the gap of a compound of divalent Yb or closes it.", "Beside the open 4f shell of trivalent Ce, Eu or Yb, the gap in r²SCAN usually opens at the 4f levels, and was 4 to 8 times too narrow in our tests on five oxides.", "With spin–orbit coupling a gap in r²SCAN is usually too narrow, so it needn't be nearer the real one than the gap without.", "The magnetic orders were compared without spin–orbit coupling, which is strong on Ru, and can change which is lowest.", "r²SCAN can choose the wrong magnetic order, or give one to a crystal that really has none."], "caution": "Some of these results are doubtful; see the notes after them.", "structure": {"cell": {"a": 5.507, "b": 5.728, "c": 9.623, "beta": 124.75}, "sites": [["Ca", "4e", 0.264, 0.0568, 0.7486], ["Yb", "2a", 0, 0, 0], ["Ru", "2d", 0.5, 0, 0.5], ["O", "4e", 0.1602, 0.0397, 0.2658], ["O", "4e", 0.2653, 0.6872, 0.052], ["O", "4e", 0.3762, 0.2165, 0.0582]], "relaxed_in": "r²SCAN", "starting_structure": "a calculated one from the Open Quantum Materials Database"}, "values": {"conductivity_W_per_m_K": 3.9, "conductivity_by_axis_W_per_m_K": {"a": 3.8, "b": 3.7, "c": 3.9}, "principal_conductivities_W_per_m_K": [3.7, 3.7, 4.3], "isotopically_pure_conductivity_W_per_m_K": 3.9, "conductivity_in_100_nm_grains_W_per_m_K": 2.8, "frequency_below_which_heat_is_carried_in_100_nm_grains_cm-1": {"50%": 73, "90%": 207}, "percent_of_heat_by_the_lowest_three_branches_in_100_nm_grains": 65, "lattice_thermal_diffusivity_mm2_per_s": 1.5, "isochoric_heat_capacity_MJ_per_m3_K": 2.66, "heat_carriers": {"median_free_path_nm": 38, "median_speed_km_per_s": 3.2, "median_lifetime_ps": 8.6, "percent_of_heat_capacity_that_carries_half_the_heat": 0.43}, "frequency_below_which_heat_is_carried_cm-1": {"50%": 56, "90%": 170}, "percent_of_heat_by_frequency_cm-1": {"0 to 50": 38, "50 to 75": 26, "75 to 100": 15, "100 to 125": 7, "125 to 150": 3, "150 to 175": 3, "175 to 200": 2, "200 to 225": 2, "225 to 250": 1, "over 250": 5}, "percent_of_heat_by_branch": {"1": 26, "2": 24, "3": 26, "4": 3, "5": 3, "6": 3, "7 to 60": 16}, "modes_that_carry_the_most_heat": [{"branch": 3, "at": "q = (1/9, 0, 0)", "equivalent_wavevectors": 2, "frequency_cm-1": 48, "speed_km_per_s": 5.7, "lifetime_ps": 21, "percent_of_heat": 3.6}, {"branch": 3, "at": "q = (0, 0, 1/5)", "equivalent_wavevectors": 2, "frequency_cm-1": 56, "speed_km_per_s": 6.4, "lifetime_ps": 16, "percent_of_heat": 3.6}, {"branch": 3, "at": "q = (0, 1/7, 0)", "equivalent_wavevectors": 2, "frequency_cm-1": 54, "speed_km_per_s": 6.3, "lifetime_ps": 15, "percent_of_heat": 3.5}, {"branch": 3, "at": "q = (1/9, 0, −1/5)", "equivalent_wavevectors": 2, "frequency_cm-1": 48, "speed_km_per_s": 5.9, "lifetime_ps": 19, "percent_of_heat": 3.3}, {"branch": 1, "at": "q = (1/9, 0, 0)", "equivalent_wavevectors": 2, "frequency_cm-1": 30, "speed_km_per_s": 3.6, "lifetime_ps": 42, "percent_of_heat": 2.9}, {"branch": 3, "at": "q = (1/9, 1/7, −1/5)", "equivalent_wavevectors": 4, "frequency_cm-1": 73, "speed_km_per_s": 5.8, "lifetime_ps": 8.8, "percent_of_heat": 2.8}, {"branch": 1, "at": "q = (1/9, 0, −1/5)", "equivalent_wavevectors": 2, "frequency_cm-1": 27, "speed_km_per_s": 3.6, "lifetime_ps": 39, "percent_of_heat": 2.6}, {"branch": 3, "at": "q = (0, 1/7, 1/5)", "equivalent_wavevectors": 4, "frequency_cm-1": 75, "speed_km_per_s": 5.7, "lifetime_ps": 8.2, "percent_of_heat": 2.5}], "heat_capacity_weighted_anharmonic_linewidth_percent_of_frequency": 2.3, "cubic_forces_at_classical_thermal_displacements_percent_of_harmonic": 16, "four_phonon_percent_of_heat_carrying_phonons_scattering": 9, "tunnelling_percent_of_conductivity": 11}, "ground_state": {"method": "r²SCAN", "program": "dft", "energy_above_hull_meV_per_atom": 0, "magnetic_order": "antiferromagnetic"}, "notes_on_the_results": {"notes": ["The direction of the lowest principal value lies 22° from a.", "The conductivity would be 9% higher without four-phonon scattering, and unchanged in the relaxation-time approximation.", "Our own correction for the longest sound waves, which phono3py's mesh samples poorly, gives 18% of the conductivity.", "The grains' walls are taken to scatter every phonon. The conductivity in grains includes 0.42 W/(m K) of tunnelling, which was calculated again with the walls' scattering added to the modes' widths.", "Tunnelling isn't calculated again for the mean values without four-phonon scattering and with one isotope of each element, but is held at 0.41 W/(m K).", "By the fitted force constants, the lowest optical mode at Γ is 89 cm⁻¹, moving the atoms mostly along a, with 60% of its kinetic energy on Yb, 15% on O, 14% on Ru and 10% on Ca; and the lowest mode of the waves that double the cell, at q = (0, 0, 1/2), is 62 cm⁻¹, moving the atoms mostly along a, with 48% of its kinetic energy on Yb, 19% on O, 17% on Ru and 16% on Ca. A mode can be low because its atoms are heavy, so these shares needn't show which atom is held most loosely.", "The fitted force constants give no imaginary phonon.", "Its stability wasn't tested further by a spectrum from frozen waves."]}, "run_times": {"this_property": ["Drawing of randomly displaced supercells: 2 s on 4 vCPUs (AMD EPYC).", "r²SCAN single point, 74 runs (spin-polarised): from 30 s (60 atoms, 6 k-points) to 2.6 min (100 atoms, 2×2×2 k-mesh) on 16 vCPUs, summing to 91 min.", "PBEsol+U single point, 4 runs (20 atoms, spin-polarised): from 19 s (24 k-points, light settings) to 2.7 min (36 k-points) on 4 vCPUs (AMD EPYC), summing to 3.9 min.", "PBEsol+U single point (20 atoms, 150 k-points, spin-polarised): 53 s on 16 vCPUs (AMD EPYC).", "PBEsol+U search for the lowest filling of the orbitals, 2 runs (20 atoms, 12 k-points, spin-polarised, light settings): 15 s to 3.7 min each on 4 vCPUs (AMD EPYC).", "PBEsol+U relaxation (20 atoms, 36 k-points, spin-polarised, 7 steps): 72 s on 16 vCPUs (AMD EPYC).", "PBEsol+U single point with band energies, 2 runs (20 atoms, 150 k-points, spin-polarised): 47 s (bands at 68 k-points) and 53 s (bands at 147 k-points) on 16 vCPUs (AMD EPYC).", "PBEsol+U DFPT permittivity and Born charges with their ground state (20 atoms, 96 k-points, 384-point k-mesh for the field's response in a reduced basis, spin-polarised): 6.4 min on 32 vCPUs (AMD EPYC).", "phono3py and FourPhonon, phonon Boltzmann transport with three-phonon scattering and randomly sampled four-phonon processes, after a fit of force constants to given forces (20 atoms, 315 three-phonon q-points): 4.6 min on 16 vCPUs (AMD EPYC).", "Together these used 30 vCPU-hours."]}}